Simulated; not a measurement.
{"formula": "SrY2Si3O10", "space_group": "P2_1/m", "property": "vacancy", "of": {"defect": "Sr vacancy", "charge": 0}, "method": {"name": "r²SCAN supercell, relaxed in a fixed cell", "program": "dft", "known_error": "In 25 pure metals the vacancy's energy was 0.3 eV from the measured one on average and up to 1.1 eV off, and five vacancies other than O's in compounds with a gap were 0.2 to 1.1 eV too low; no alloy or metallic compound was checked, and of magnetic compounds only two oxides, whose O vacancies were 0.3 and 0.9 eV too high."}, "notes": ["It is in a supercell of 128 atoms that repeats every 11.1 Å.", "In the compound the chemical potential of Sr is at most its element's, and wherever it is lower, the vacancy costs less by as much.", "Only the neutral defect was calculated, though in a crystal with a gap a charged one may cost less.", "The remaining notes are on the crystal's structure and ground state.", "The gap in r²SCAN is typically 20 to 30% too narrow, by our tests."], "caution": "Some of these results are doubtful; see the notes after them.", "values": {"formation_energy_with_its_atom_put_in_its_element_eV": 11.0, "the_same_with_no_atom_moved_eV": 11.81, "element_as": "fcc Sr (space group Fm-3m, ferromagnetic in r²SCAN, unlike the real metal; the moments lower that metal by about 8 meV per Sr atom)", "change_of_net_moment_muB": 2.0}, "structure": {"cell": {"a": 5.432, "b": 11.851, "c": 6.819, "beta": 105.75}, "sites": [["Sr", "2e", 0.2293, 0.25, 0.5149], ["Y", "4f", 0.171, 0.5967, 0.184], ["Si", "2e", 0.4092, 0.25, 0.0275], ["Si", "4f", 0.3005, 0.5596, 0.7028], ["O", "2e", 0.1203, 0.25, 0.878], ["O", "2e", 0.6171, 0.25, 0.8968], ["O", "4f", 0.1156, 0.5465, 0.8548], ["O", "4f", 0.1476, 0.6243, 0.4987], ["O", "4f", 0.4213, 0.0605, 0.6696], ["O", "4f", 0.4465, 0.1396, 0.1791]], "relaxed_in": "r²SCAN", "starting_structure": "a guess, made by putting other elements into a known structure and scaling its cell"}, "ground_state": {"method": "r²SCAN", "program": "dft", "energy_above_hull_meV_per_atom": 9, "magnetic_order": "none"}, "notes_on_the_results": {"notes": ["Those differ slightly, which adds to the error of any difference between the runs, and can by itself fail a check.", "Relaxing moves the nearest atoms: 6 O by 0.03 to 0.27 Å outwards. The distances that shorten by 0.4 Å or more, to under 3.6 Å, are 1 O–Sr from 3.72 to 3.32 Å and 1 O–O from 3.04 to 2.39 Å.", "The crystal's gap in r²SCAN is 5.40 eV, and the vacancy leaves 1.0 empty states in it, about 0.3 eV above the valence band, and 1.0 empty states in it, about 0.8 eV above the valence band.", "Many real oxides, nitrides and halides trap a hole on one or two anions beside a cation's vacancy, and a functional without exact exchange tends to spread it. So such a vacancy's empty levels may lie much deeper in the gap, and nothing here shows that it is a shallow acceptor.", "A learned potential (PET-OMat) gave DFT its first guess, and found no other low minimum by pushing the atoms around this vacancy. Four further starting structures for DFT had a new bond between two of the vacancy's anions. One of those gave the lowest form, though those anions moved apart again. Also relaxed: the same site from its first guess, 0.15 eV higher (its largest move is O's 0.25 Å); the same site from a starting structure with bonded anions, 0.81 eV higher (its largest move is O's 0.86 Å and its shortest new contact is O–O at 1.53 Å).", "The remaining notes are on the crystal's structure and ground state.", "The crystal lies 9 meV per atom above another structure of this formula, a measured one (COD 9016530) in space group P-1."]}, "run_times": {"this_property": ["The learned potential PET-OMat, relaxations of a supercell with a vacancy (127 atoms, 1 defect position): 2.1 min on 16 vCPUs (Intel Xeon).", "r²SCAN relaxation in a fixed cell, 10 runs (4 k-points): from 40 s (127 atoms, 8 steps) to 5.4 min (127 atoms, spin-polarised, 16 steps) on 16 vCPUs, summing to 25 min.", "r²SCAN single point, 23 runs: from 19 s (32 atoms, 48 k-points) to 3.0 min (127 atoms, 12 k-points, spin-polarised) on 16 vCPUs, summing to 33 min.", "r²SCAN single point (32 atoms, 16 k-points): 23 s on 4 vCPUs (Intel Xeon).", "r²SCAN single point (127 atoms, 4 k-points, spin-polarised): 4.9 min on 16 vCPUs (Intel Xeon).", "Together these used 17 vCPU-hours.", "Its runs, timed or not, include those on the perfect crystal, but not any shared ones behind its element's energy."]}}